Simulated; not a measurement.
{"formula": "NaVSi2O6", "space_group": "C2/c", "property": "relaxed structure and ground state", "method": {"name": "BEEF-vdW", "program": "VASP 6.6.1", "in_general": "The crystal is relaxed with density functional theory in VASP, a plane-wave PAW code, using BEEF-vdW, a nonlocal van der Waals functional that was trained on molecules, solids and surfaces, with spin. DFT starts from a learned potential's guess (PET-MAD or PET-OMat) where that lies near the starting structure, and from the starting structure too where the guess goes far. A few collinear magnetic orders are tried wherever a moment survives, and the relaxation keeps the starting symmetry unless such an order lowers it. All this is at 0 K, for perfectly ordered crystals, without zero-point energy, spin–orbit coupling or a Hubbard U. VASP gives the energies, forces and stresses, and our own optimiser moves the atoms and the cell, with the stress corrected for the finite cutoff."}, "values": {"volume_Å3_per_atom": 11.06, "density_g_per_cm3": 3.39, "formation_energy_eV_per_atom": -2.549, "band_gap_eV": 0.46, "least_direct_gap_eV": 0.46, "magnetic_order": "antiferromagnetic", "net_spin_moment_μB_per_formula_unit": 0.0, "largest_atomic_spin_moment_μB": 1.5}, "structure": {"cell": {"a": 9.796, "b": 8.797, "c": 5.355, "beta": 106.51}, "sites": [["Na", "4e", 0, 0.1988, 0.25], ["V", "4e", 0, 0.5946, 0.25], ["Si", "8f", 0.2088, 0.0907, 0.7602], ["O", "8f", 0.1168, 0.4186, 0.148], ["O", "8f", 0.1366, 0.256, 0.6928], ["O", "8f", 0.1488, 0.0092, 0.9869]], "relaxed_in": "BEEF-vdW", "starting_structure": "a measured one from the Crystallography Open Database", "before_relaxation": {"space_group": "C2/c", "cell": {"a": 9.634, "b": 8.741, "c": 5.296, "beta": 106.9}, "sites": [["Na", "4e", 0, 0.1986, 0.25], ["V", "4e", 0, 0.5949, 0.25], ["Si", "8f", 0.2082, 0.0906, 0.7608], ["O", "8f", 0.1153, 0.4205, 0.144], ["O", "8f", 0.139, 0.2569, 0.6946], ["O", "8f", 0.1476, 0.0092, 0.9868]]}}, "measured": ["Measured at 296 K: a = 9.634 Å, b = 8.741 Å, c = 5.296 Å and β = 106.90° (Ohashi et al., Acta Crystallographica C, 1994; COD 2010143). The relaxed volume is 3.7% larger. In the measured cell, the relaxed fractional coordinates put every atom within 0.03 Å of its measured place."], "notes_on_the_results": {"notes": ["Relaxed NaVSi₂O₆: space group C2/c, 20 atoms in the primitive cell, 11.06 Å³ per atom, 3.39 g/cm³", "Neighbours: Na has 8 O (6 at 2.39 to 2.46 and 2 at 2.84 Å). V has 6 O (2 at 1.96, 2 at 2.09 and 2 at 2.12 Å) [VO₆ octahedron, angles 83 to 96°]. Si has 4 O at 1.61 to 1.67 Å [SiO₄ tetrahedron, angles 105 to 118°]. O1 has 1 Si at 1.64 Å, 2 V at 2.09 and 2.12 Å and 1 Na at 2.39 Å. O2 has 1 Si at 1.61 Å, 1 V at 1.96 Å (Si–O–V 148°) and 1 Na at 2.42 Å. O3 has 2 Si at 1.65 and 1.67 Å (140° apart) and 2 Na at 2.46 and 2.84 Å. The shortest Na–Si distance is 3.06 Å, Si–Si 3.12 Å, V–V 3.15 Å, Na–V 3.24 Å and V–Si 3.28 Å.", "Formation energy: −2.549 eV per atom, from bcc Na (space group Im-3m), bcc V (space group Im-3m), Si (space group Fd-3m) and O₂ molecules.", "Magnetism: antiferromagnetic, with no net moment. Spins are opposed in all of the V–V pairs at 3.15 Å. The spins form alternating (001) layers, 2.6 Å apart. The moments within atomic spheres, whose radii are about 0.4 of each atom's shortest bond and so grow with it, are V ±1.50 μB.", "This is the lowest state found from 11 collinear starts. On the structure relaxed from parallel spins, rougher runs with fewer k-points give the states these energies in meV per V, by the share of V–V pairs that are opposed: this order (all at 3.18 Å and all at 5.55 Å), −3.2; all at 3.18 Å and none at 5.55 Å, −2.7; all at 3.18 Å and half at 5.55 Å, −2.5; half at 3.18 Å and half at 5.55 Å, −2.0; parallel, 0. With each relaxed and with the full k-points, this state lies 8.9 meV per V below parallel spins. The list leaves out further states, from +0.6 up.", "Band gap (BEEF-vdW): 0.46 eV, direct, at the zone-boundary point k = (1, 0, 0). The valence bands are as high at a point near k = (0, 0.66, 0), to within 0.01 eV. Here k is in the reciprocal axes of the conventional cell."]}, "run_times": {"this_calculation": ["VASP, BEEF-vdW single point, 19 runs: from 53 s (20 atoms, 45 k-points, light settings) to 9.8 min (40 atoms, 3×3×3 k-mesh, spin-polarised, light settings) on 32 vCPUs, summing to 75 min.", "The learned potential PET-OMat, finite-difference Hessian to precondition DFT's relaxation, 2 runs (20 atoms): 9 to 11 s each on 4 vCPUs.", "VASP, BEEF-vdW relaxation, 2 runs (20 atoms, 45 k-points, spin-polarised, 4 steps): 4.5 to 6.2 min each on 32 vCPUs.", "VASP, BEEF-vdW single point with band energies (20 atoms, 108 k-points, bands at 235 k-points, spin-polarised): 11 min on 32 vCPUs (Intel Xeon).", "Together these used 52 vCPU-hours."]}}